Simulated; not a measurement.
{"material": "amorphous Al₅₆B₄₄ oxynitride with 10% N", "family": "silicate glasses and oxynitrides", "design": {"base": "Al", "second": "B", "second_percent": 44, "third": null, "third_percent": 0, "fourth": null, "fourth_percent": 0, "nitrogen": 10}, "nominal_atomic_percent": {"Al": 23.06, "B": 18.12, "N": 5.88, "O": 52.94}, "method": "One cell of this glass, which learned potentials quenched from the melt and DFT then relaxed. One cell's values scatter about the glass's. Springs kept the hot anions from pairing. So fast a quench leaves more disorder than a real glass has, and the composition may really crystallise or unmix. VASP then calculated the cells in r²SCAN+rVV10 at one k-point, without spin. A cell counts as relaxed if no force is over 0.15 eV/Å. A learned potential proposes how the ions follow a strain or a field, and directions in which it slides are pinned. That can leave one cell's modulus a fifth too high. The moduli are Voigt's averages, an upper bound. Neighbours are counted within 1.32 times the cation's usual distance to its three nearest anions, and their means are over the cations. The mean bond length averages each kind of bond's median. The formation energy is from the elements' crystals and molecules, whose runs had their own cutoff and k-meshes, with no correction. The electrons' responses are plain r²SCAN's. The spectrum is of independent electrons on a finer mesh, with the empty bands raised by HSE06's shift. Tauc's line is fitted where α is 30,000 to 200,000 per cm, and no gap is given where it ends well below the cells' lowest transitions. The index is at 633 nm, from ε∞ in a finite field, with that spectrum's dispersion.", "check_against_measurements": {"summary": "Against measurements on dense films and bulk glasses of oxides and oxynitrides, this method's mean error, and its root-mean-square error in a change, were: density 1% low and 5% (45 cases); Young's modulus 18% low and 21% (29 cases); index 1% high and 3% (34 cases); dielectric constant κ 3% low and 37% (76 cases); Tauc gap 13% low and 23% (31 cases, and 1 with no value). Over amorphous materials of all sorts, they were 1% high and 2% for 50 bond lengths, and 1% high and 13% for 53 coordination numbers. No formation energy or thermal conductivity was compared.", "properties": {"density": {"bar": "met", "least_change_taken_as_resolved": "12%"}, "Young's modulus": {"bar": "missed, with an error in a change of 21% (23% among films), against a bar of 11% and 64% for predicting no change", "least_change_taken_as_resolved": "26%"}, "refractive index": {"bar": "missed, with an error in a change of 4.1% among films, against a bar of 3.5% and 19% for predicting no change", "least_change_taken_as_resolved": "7%"}, "dielectric constant κ": {"bar": "missed, with an error in a change of 37% (45% among films), against a bar of 15% and 90% for predicting no change", "least_change_taken_as_resolved": "45%"}, "Tauc gap": {"bar": "missed, with an error in a change of 23%, against a bar of 9% and 39% for predicting no change", "least_change_taken_as_resolved": "26%"}, "mean bond length": {"bar": "missed, with an error in a change of 2.7% among films, against a bar of 2% and 22% for predicting no change", "least_change_taken_as_resolved": "4%"}, "mean coordination number": {"bar": "missed, with an error in a change of 13% (15% among films), against a bar of 10% and 69% for predicting no change", "least_change_taken_as_resolved": "17%"}}}, "atoms_in_the_cell": {"Al": 23, "B": 19, "N": 6, "O": 54}, "density_g_per_cm3": 2.596, "youngs_modulus_gpa": 111.465, "mean_coordination": 3.905, "mean_bond_length_angstrom": 1.669, "formation_energy_ev_per_atom": -2.694, "bulk_modulus_gpa": 82.159, "shear_modulus_gpa": 43.75, "failures": [], "structure_from_the_learned_potential": {"cubic_cell_side_angstrom": 10.429, "positions_angstrom": {"Al": [[7.029, 1.124, 8.792], [4.835, 9.937, 7.17], [1.831, 7.796, 10.382], [3.432, 0.501, 5.246], [4.653, 5.676, 8.217], [4.966, 2.116, 2.992], [9.953, 4.448, 3.566], [7.72, 9.421, 7.125], [10.292, 2.089, 1.258], [2.226, 9.205, 7.564], [9.113, 3.787, 9.024], [1.036, 1.865, 8.722], [0.785, 3.386, 6.278], [10.117, 8.259, 5.411], [8.554, 2.3, 6.612], [2.952, 2.344, 0.656], [6.348, 3.737, 7.402], [7.239, 7.776, 1.39], [3.21, 5.091, 3.001], [3.622, 2.303, 7.983], [4.893, 8.82, 9.682], [2.083, 6.108, 8.019], [7.136, 6.587, 8.812]], "B": [[1.779, 0.799, 2.775], [2.977, 6.192, 5.559], [6.051, 10.375, 4.663], [0.02, 9.84, 7.659], [4.348, 7.179, 1.183], [7.837, 5.207, 0.663], [9.347, 7.186, 3.035], [7.139, 3.549, 4.55], [8.535, 10.34, 0.479], [5.124, 0.963, 0.168], [0.459, 5.805, 6.072], [0.733, 5.873, 1.899], [8.435, 10.2, 4.415], [8.912, 6.604, 7.372], [2.58, 2.699, 4.104], [7.097, 4.208, 2.771], [9.77, 1.789, 4.006], [3.226, 5.175, 0.333], [0.474, 9.844, 1.39]], "N": [[2.359, 1.258, 3.981], [9.942, 2.707, 2.937], [6.344, 3.181, 3.386], [9.841, 6.78, 6.383], [3.857, 5.847, 1.427], [7.197, 3.292, 5.882]], "O": [[5.978, 9.634, 5.791], [0.658, 9.28, 6.521], [1.66, 1.666, 1.642], [9.241, 9.659, 8.084], [8.602, 9.274, 5.421], [0.034, 2.609, 10.014], [8.711, 4.317, 0.23], [2.095, 3.484, 5.019], [9.799, 5.934, 2.388], [8.79, 5.578, 8.329], [6.267, 9.731, 8.328], [3.548, 8.028, 0.372], [5.531, 7.691, 1.548], [4.56, 1.777, 1.26], [0.748, 9.028, 0.414], [1.034, 0.089, 8.348], [1.649, 6.556, 5.543], [10.278, 7.847, 3.723], [1.115, 6.417, 0.756], [5.437, 7.2, 9.095], [4.601, 3.762, 7.868], [1.705, 7.72, 8.583], [4.259, 1.193, 6.735], [6.322, 5.415, 7.788], [5.393, 1.613, 9.425], [5.243, 10.108, 0.415], [3.736, 9.437, 8.492], [9.796, 0.304, 1.175], [7.697, 0.853, 7.108], [8.066, 7.488, 2.873], [2.742, 1.76, 9.48], [1.412, 5.081, 2.776], [1.259, 10.0, 2.526], [9.474, 0.431, 3.858], [2.655, 3.993, 0.562], [3.546, 3.258, 3.207], [7.872, 7.589, 7.564], [7.526, 2.95, 8.502], [9.928, 2.894, 7.636], [7.188, 0.116, 3.95], [0.992, 5.023, 7.261], [7.635, 6.491, 0.13], [6.932, 4.906, 1.649], [3.701, 5.886, 4.482], [3.206, 5.614, 9.374], [10.396, 4.717, 5.232], [8.049, 4.509, 3.79], [1.948, 2.499, 7.336], [8.031, 9.134, 0.678], [3.517, 6.21, 6.903], [3.276, 9.419, 6.092], [8.024, 0.93, 10.222], [4.937, 0.662, 4.158], [9.888, 2.159, 5.353]]}}, "structure_relaxed_by_dft": {"cubic_cell_side_angstrom": 10.43, "positions_angstrom": {"Al": [[7.037, 1.121, 8.79], [4.84, 9.938, 7.179], [1.821, 7.786, 10.377], [3.433, 0.503, 5.255], [4.653, 5.681, 8.22], [4.96, 2.115, 2.986], [9.937, 4.449, 3.573], [7.717, 9.417, 7.122], [10.301, 2.098, 1.255], [2.226, 9.206, 7.566], [9.113, 3.794, 9.02], [1.032, 1.87, 8.714], [0.78, 3.389, 6.275], [10.131, 8.264, 5.409], [8.556, 2.305, 6.617], [2.95, 2.343, 0.651], [6.337, 3.73, 7.404], [7.238, 7.788, 1.391], [3.214, 5.088, 2.999], [3.614, 2.304, 7.98], [4.879, 8.818, 9.693], [2.084, 6.114, 8.014], [7.134, 6.589, 8.813]], "B": [[1.794, 0.797, 2.782], [2.985, 6.208, 5.556], [6.054, 10.375, 4.662], [0.014, 9.832, 7.671], [4.347, 7.176, 1.187], [7.845, 5.214, 0.66], [9.344, 7.193, 3.035], [7.137, 3.542, 4.552], [8.545, 10.344, 0.486], [5.128, 0.965, 0.165], [0.452, 5.811, 6.076], [0.734, 5.866, 1.895], [8.442, 10.188, 4.409], [8.91, 6.608, 7.368], [2.577, 2.707, 4.103], [7.096, 4.201, 2.77], [9.776, 1.796, 4.005], [3.218, 5.177, 0.331], [0.481, 9.842, 1.397]], "N": [[2.358, 1.262, 3.991], [9.939, 2.713, 2.933], [6.346, 3.173, 3.388], [9.841, 6.788, 6.383], [3.854, 5.847, 1.424], [7.186, 3.284, 5.885]], "O": [[5.988, 9.642, 5.801], [0.66, 9.283, 6.522], [1.665, 1.667, 1.646], [9.238, 9.626, 8.097], [8.61, 9.271, 5.427], [0.044, 2.617, 10.012], [8.725, 4.327, 0.223], [2.094, 3.489, 5.022], [9.8, 5.935, 2.39], [8.788, 5.578, 8.325], [6.271, 9.736, 8.33], [3.536, 8.029, 0.375], [5.534, 7.692, 1.546], [4.563, 1.786, 1.255], [0.746, 9.015, 0.425], [1.03, 0.091, 8.354], [1.651, 6.572, 5.557], [10.282, 7.856, 3.72], [1.11, 6.402, 0.741], [5.433, 7.204, 9.101], [4.587, 3.766, 7.866], [1.708, 7.727, 8.578], [4.263, 1.193, 6.743], [6.324, 5.406, 7.805], [5.401, 1.614, 9.419], [5.237, 10.107, 0.417], [3.734, 9.443, 8.498], [9.806, 0.31, 1.178], [7.72, 0.848, 7.115], [8.062, 7.488, 2.874], [2.739, 1.76, 9.474], [1.417, 5.08, 2.777], [1.27, 9.999, 2.529], [9.482, 0.432, 3.866], [2.654, 3.991, 0.555], [3.549, 3.263, 3.202], [7.861, 7.59, 7.558], [7.531, 2.951, 8.495], [9.931, 2.895, 7.641], [7.191, 0.097, 3.937], [0.996, 5.018, 7.271], [7.634, 6.502, 0.131], [6.943, 4.896, 1.645], [3.701, 5.891, 4.476], [3.2, 5.62, 9.37], [10.393, 4.723, 5.233], [8.054, 4.506, 3.799], [1.944, 2.48, 7.318], [8.055, 9.13, 0.689], [3.523, 6.222, 6.905], [3.283, 9.418, 6.097], [8.024, 0.93, 10.226], [4.938, 0.67, 4.163], [9.889, 2.172, 5.356]]}}, "run_times": ["melt and quench on the learned potential PET-MAD-S 1.6 (with VASP's single points, to correct its pressure), 6 runs (102 atoms): 5,255 to 8,296 s each on 4 vCPUs (AMD EPYC).", "r²SCAN+rVV10 relaxation in VASP, 6 runs (102 atoms): 295 to 498 s each on 16 vCPUs (AMD EPYC).", "r²SCAN response to a field in VASP, 4 runs (102 atoms): 407 to 1,092 s each on 16 vCPUs (AMD EPYC, Intel Xeon).", "r²SCAN+rVV10 force constants in VASP, 4 runs (102 atoms): 540 to 730 s each on 16 vCPUs (AMD EPYC).", "r²SCAN+rVV10 elastic constants in VASP, 6 runs (102 atoms): 583 to 1,322 s each on 16 vCPUs (AMD EPYC).", "HSE06 levels in VASP, 4 runs (102 atoms): 68 to 145 s each on 16 vCPUs (AMD EPYC, Intel Xeon).", "r²SCAN optical spectrum in VASP, 4 runs (102 atoms): 299 to 715 s each on 16 vCPUs (AMD EPYC, Intel Xeon)."]}